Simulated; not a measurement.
{"formula": "Sr2PtIn", "space_group": "Amm2", "property": "Bader charges", "method": {"name": "r²SCAN, with Bader's analysis of the density", "program": "our DFT code", "known_error": "In our tests on over 100 crystals, our DFT code's and VASP's mean charges of an element differed by 0.01 e in the median, and by about 0.3 e at most, in perchlorates, where our DFT code's match a calculation with all the electrons."}, "notes": ["A Bader charge is not an oxidation state: in a salt it's usually smaller, and in an alloy it also counts how the atoms share the space.", "Our own script averages the atoms' charges, and gives any maximum of the density on a bond between two like atoms of a non-metal or metalloid to those atoms.", "Electrons between the atoms, as in an electride, count as an atom's unless the density has a maximum there.", "The values leave out spin–orbit coupling."], "values": {"mean_charges_e": {"Sr": 1.31, "Pt": -1.8, "In": -0.83}, "mean_basin_volumes_Å3": {"Sr": 22.5, "Pt": 41.6, "In": 38.6}}, "structure": {"cell": {"a": 4.605, "b": 4.681, "c": 11.622}, "sites": [["Sr", "2a", 0, 0, 0], ["Sr", "2b", 0.5, 0, 0.2891], ["Pt", "2a", 0, 0, 0.7113], ["In", "2b", 0.5, 0, 0.5886]], "relaxed_in": "r²SCAN", "starting_structure": "a calculated one from the Alexandria database"}, "ground_state": {"method": "r²SCAN", "program": "our DFT code", "energy_above_hull_meV_per_atom": 77, "magnetic_order": "none"}, "run_times": {"this_property": ["Our DFT code, r²SCAN single point with Bader charges (4 atoms, 1,600 k-points): 48 s on 4 vCPUs (AMD EPYC)."]}}